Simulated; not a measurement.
{"formula": "UHSBr", "space_group": "R3m", "property": "orbital make-up of the electronic states", "method": {"name": "r²SCAN+rVV10, with Löwdin's projections of the states", "program": "our DFT code", "known_error": "In our tests on 61 crystals, our DFT code and VASP agreed within 0.05 eV on a centre and 1 point on a share nine times in ten, but another choice of orbitals often changes a share by 10 to 60% of itself, and typically moves a centre by 0.1 eV, or by 0.3 for an early metal's d and 0.7 for a metal's p."}, "notes": ["Our DFT code projects the states on free atoms' orbitals, made orthogonal by Löwdin's method, and our own script averages over energy, so counts and shares are approximate.", "A shell's centre is the mean energy of the middle 80% of its filled states, over all its element's atoms, and its marks are the means around their 10% and 90% points. Its count includes its share of the bonds, so a formally empty shell has one too.", "Energies are from the valence-band top, and states are counted down to −12 eV, or −17 for U 6d, S 3p and Br 4p. A shell may have gaps between its marks, so its centre is a mean and needn't be a level. Weight in a distant band can pull a mark far out, and the centre too.", "In reality the 5f states of U are much changed by spin–orbit coupling and by correlation, which are left out, so their figures are only a rough guide.", "The shares of the highest filled and the lowest empty state are means over any states that are degenerate with them. Those within 0.3 eV can differ, since a flatter band nearby can outweigh that state.", "The rest of the states lies in shells that aren't named, such as most elements' outer s, or in no orbital, as between the atoms. Most metals' empty p shells aren't projected on, so their neighbours' counts and shares take in part of that weight.", "The d shell of U is wide enough to take in part of the neighbours' states, so its weight in the filled states can be too high.", "These states are calculated without spin–orbit coupling, which would split Br 4p.", "The remaining notes are on the crystal's structure and ground state.", "A partly filled 5f shell has several states in r²SCAN, and a calculation can end in one that is up to 0.1 eV per atom above the lowest, with another gap and another ranking of the magnetic orders.", "The ground state's moments on uranium are the spins alone, without the orbital moments that spin–orbit coupling brings. The real moments on uranium, and their order, may be quite different, or they may vanish.", "r²SCAN puts the filled 5f levels of uranium too high and the empty ones too low, so the real gap may be much wider than r²SCAN's.", "The ground state's two gaps alone don't show whether spin–orbit coupling has inverted the bands.", "With spin–orbit coupling a gap in r²SCAN+rVV10 is usually too narrow, unless the bands are inverted, so it needn't be nearer the real one than the gap without.", "r²SCAN+rVV10 can choose the wrong magnetic order, or give one to a crystal that really has none."], "values": {"filled_shells": {"U 6d": {"electrons_per_atom": 2.5, "centre_eV": null, "lower_mark_eV": null, "upper_mark_eV": -2.2}, "U 5f": {"electrons_per_atom": 2.8, "centre_eV": -0.86, "lower_mark_eV": -3.0, "upper_mark_eV": -0.1}, "H 1s": {"electrons_per_atom": 1.0, "centre_eV": -4.09, "lower_mark_eV": -5.6, "upper_mark_eV": -2.0}, "S 3p": {"electrons_per_atom": 4.3, "centre_eV": -2.4, "lower_mark_eV": -4.0, "upper_mark_eV": -1.7}, "Br 4p": {"electrons_per_atom": 5.1, "centre_eV": -3.79, "lower_mark_eV": -5.1, "upper_mark_eV": -2.6}}, "shares_within_0.3_eV_of_the_valence_band_top_percent": {"U 5f": 89, "S 3p": 5, "U 6d": 4, "Br 4p": 1, "the rest": 1}, "shares_within_0.3_eV_of_the_conduction_band_bottom_percent": {"U 5f": 83, "S 3p": 7, "Br 4p": 6, "U 6d": 3, "H 1s": 1, "the rest": 1}, "shares_of_the_highest_filled_state_percent": {"U 5f": 89, "U 6d": 8, "S 3p": 2}, "shares_of_the_lowest_empty_state_percent": {"U 5f": 100}, "other_spins_edge_below_the_valence_band_top_eV": 1.47, "other_spins_edge_above_the_conduction_band_bottom_eV": 1.27, "top_and_bottom_have_opposite_spins": false}, "structure": {"cell": {"a": 3.817, "c": 19.953}, "sites": [["U", "3a", 0, 0, 0], ["H", "3a", 0, 0, 0.3406], ["S", "3a", 0, 0, 0.5876], ["Br", "3a", 0, 0, 0.7671]], "relaxed_in": "r²SCAN+rVV10", "starting_structure": "a calculated one from the Alexandria database"}, "ground_state": {"method": "r²SCAN+rVV10", "program": "our DFT code", "energy_above_hull_meV_per_atom": 95, "magnetic_order": "ferromagnetic"}, "notes_on_the_results": {"notes": ["Part of U 6d lies far down, among the s bands, which pull its lower mark down to −11.9 eV, and can pull its centre too, which comes out at −4.45 eV, so neither is given as a value."]}, "run_times": {"this_property": ["Our DFT code, r²SCAN+rVV10 single point with density of states (4 atoms, 9×9×9 k-mesh, 17×17×17 k-mesh for the density of states, spin-polarised): 34 s on 16 vCPUs (Intel Xeon)."]}}